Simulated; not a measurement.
{"formula": "KIn5I6", "space_group": "C2/m", "property": "relaxed structure and formation energy", "method": {"name": "r²SCAN+rVV10", "program": "our DFT code"}, "notes": ["A learned potential took the relaxation's first steps, and DFT finished it. No distortion of lower symmetry was looked for, except any that an order of spins or orbitals brings, so the crystal may be unstable against one.", "The values with spin–orbit coupling rest on a further run, with no atom moved. All the others leave it out. In our tests on six compounds, our DFT code and VASP differed by 0.01 eV per atom on average in the coupling's effect on the formation energy.", "The hull is built from a list of measured and predicted phases of these elements, in the same method. Most of those were relaxed by a learned potential and then loosely by DFT, which in a few left the potential's cell as it was.", "A label such as In1 counts that element's sites, in the structure's order.", "The formation energy is relative to bcc K, fcc In and solid I₂.", "Our list of phases has no other structure of this formula, so none was compared.", "The gap of a halide in r²SCAN+rVV10 is typically 25 to 35% too narrow, by our tests."], "values": {"formation_energy_eV_per_atom": -0.661, "energy_above_hull_meV_per_atom": 56, "cohesive_energy_eV_per_atom": 2.57, "band_gap_eV": 1.69, "gap_is_direct": true, "least_direct_gap_eV": 1.69, "density_g_per_cm3": 4.61, "volume_Å3_per_atom": 41.27, "magnetic_order": "none", "formation_energy_with_spin_orbit_eV_per_atom": -0.644, "band_gap_with_spin_orbit_eV": 1.63, "least_direct_gap_with_spin_orbit_eV": 1.63, "dimensions_of_bonding": 3, "is_polar": false, "nearest_neighbours_Å": {"In–I": 3.44, "K–I": 3.46}, "neighbours": {"K": "6 I at 3.46 Å [KI₆ octahedron]", "In1": "6 I (2 at 3.45 and 4 at 3.46 Å) [InI₆ octahedron]", "In2": "6 I (4 at 3.45 and 2 at 3.46 Å) [InI₆ octahedron]", "In3": "6 I (2 at 3.44, 2 at 3.46 and 2 at 3.47 Å) [InI₆ octahedron]", "I1": "5 In (2 at 3.44, 1 at 3.45 and 2 at 3.46 Å) and 1 K at 3.46 Å", "I2": "5 In (2 at 3.45, 2 at 3.46 and 1 at 3.47 Å) and 1 K at 3.46 Å"}, "lowest_mixture_of_other_formulas": [{"formula": "InI", "space_group": "Cmcm", "share_of_atoms": 0.833, "formation_energy_eV_per_atom": -0.522, "structure_is_from": "the Materials Project"}, {"formula": "KI", "space_group": "Fm-3m", "share_of_atoms": 0.167, "formation_energy_eV_per_atom": -1.693, "structure_is_from": "the Materials Project"}], "energy_above_that_mixture_meV_per_atom": 56}, "structure": {"cell": {"a": 8.46, "b": 14.663, "c": 8.468, "beta": 109.48}, "sites": [["K", "2a", 0, 0, 0], ["In", "2d", 0, 0.5, 0.5], ["In", "4g", 0, 0.3326, 0], ["In", "4h", 0, 0.1647, 0.5], ["I", "4i", 0.2512, 0, 0.7509], ["I", "8j", 0.2494, 0.333, 0.7496]], "relaxed_in": "r²SCAN+rVV10", "before_relaxation": {"source": "a calculated one from the Alexandria database", "space_group": "C2/m", "cell": {"a": 8.618, "b": 14.942, "c": 8.625, "beta": 109.46}, "sites": [["K", "2a", 0, 0, 0], ["In", "2d", 0, 0.5, 0.5], ["In", "4g", 0, 0.3328, 0], ["In", "4h", 0, 0.1648, 0.5], ["I", "4i", 0.2521, 0, 0.75], ["I", "8j", 0.2487, 0.3323, 0.7491]]}}, "notes_on_the_results": {"notes": ["Through their 6 I, In1 and In3 each share edges with 10 In, and corners with 4 In (In–I–In 179 to 180°). Through its 6 I, In2 shares edges with 9 In, and corners with 6 In (In–I–In 179 to 180°). That count leaves out K.", "The relaxed crystal is itself among the listed phases, one from Alexandria.", "No moments survive from a start with parallel spins.", "The band gap is direct, at the zone-boundary point k = (0, 1, 0). Here k is in the reciprocal axes of the conventional cell."], "on_the_method": {"known_error": "On compounds with a large volume per atom in our tests, it missed measured formation enthalpies by 0.06 eV per atom and volumes by 1.7% on average. Its competing phases and elements may have used any of our builds. Put on one zero, their energies agreed within 0.13 meV per atom in nine of ten, but about one magnetic run in fifty ended in another state."}}, "run_times": {"relaxation_and_ground_state": ["The learned potential PET-MAD, first guess at the structure, which DFT may not use (12 atoms): 16 s on 4 vCPUs (AMD EPYC).", "Our DFT code, r²SCAN+rVV10 single point, 2 runs (12 atoms): 14 s (18 k-points) and 33 s (3×3×3 k-mesh, spin-polarised) on 4 vCPUs (Intel Xeon).", "Our DFT code, r²SCAN+rVV10 relaxation, 2 runs (12 atoms): 12 s (3×3×3 k-mesh, 5 steps) and 15 s (100 k-points, 2 steps) on 16 vCPUs (Intel Xeon).", "Our DFT code, r²SCAN+rVV10 single point with band energies, 2 runs (12 atoms, 3×3×3 k-mesh): 18 s (bands at 64 k-points) and 21 s (bands at 75 k-points) on 16 vCPUs (Intel Xeon).", "Our DFT code, r²SCAN+rVV10+SOC single point with band energies (12 atoms, 18 k-points, bands at 8 k-points): 18 s on 16 vCPUs (Intel Xeon).", "Together these used 27 vCPU-minutes."]}}